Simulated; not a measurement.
{"formula": "GeSe2", "space_group": "P2_1/c", "property": "band gap under pressure", "method": {"name": "r²SCAN+rVV10, from cells of slightly less and more volume with the shape and atoms relaxed, at 0 K", "program": "dft", "known_error": "In our tests of r²SCAN on nine mostly stiff crystals without moments, the gap's dE/d ln V was on average 1.0 eV from the measured one and its dE/dP 7 meV per GPa, though a soft crystal's error per GPa can be many times that."}, "notes": ["Its molecules, chains or layers are only weakly bound to one another, so the modulus, and any slope per GPa, is rough.", "The remaining notes are on the crystal's structure and ground state.", "A real form can lie above another if it is made at high pressure or temperature. DFT can also misrank two forms, as r²SCAN puts rutile above anatase, and hcp Co above bcc.", "The gap in r²SCAN+rVV10 is typically 20 to 30% too narrow, by our tests."], "caution": "Some of these results are doubtful; see the notes after them.", "values": {"gap_slope_with_pressure_meV_per_GPa": 9.4, "gap_slope_with_log_volume_eV": -0.12, "least_direct_gap_slope_with_log_volume_eV": -0.14, "hydrostatic_bulk_modulus_GPa": 12.6}, "structure": {"cell": {"a": 7.035, "b": 16.937, "c": 11.844, "beta": 90.84}, "sites": [["Ge", "4e", 0.1708, 0.1492, 0.2772], ["Ge", "4e", 0.1592, 0.5005, 0.2994], ["Ge", "4e", 0.342, 0.1537, 0.7216], ["Ge", "4e", 0.326, 0.6903, 0.2269], ["Se", "4e", 0.0824, 0.6605, 0.0948], ["Se", "4e", 0.1585, 0.2449, 0.1334], ["Se", "4e", 0.174, 0.0223, 0.1927], ["Se", "4e", 0.2296, 0.116, 0.9019], ["Se", "4e", 0.2774, 0.0358, 0.6195], ["Se", "4e", 0.326, 0.6775, 0.791], ["Se", "4e", 0.3278, 0.6071, 0.3863], ["Se", "4e", 0.4259, 0.1705, 0.4034]], "relaxed_in": "r²SCAN+rVV10", "starting_structure": "a calculated one from the Materials Project"}, "ground_state": {"method": "r²SCAN+rVV10", "program": "dft", "energy_above_hull_meV_per_atom": 9, "band_gap_eV": 1.85, "magnetic_order": "none"}, "notes_on_the_results": {"notes": ["With 2% less and more volume (steps of 0.02 in ln V), and the shape and atoms relaxed, the pressure changes by +0.27 and −0.23 GPa, which is a bulk modulus of 12.6 GPa. Each 1% of volume changes a by 0.21%, b by 0.16% and c by 0.64%, and the angles too.", "The r²SCAN+rVV10 gap changes by +2 meV when squeezed and by −2 meV when stretched, so dE/d ln V is −0.12 eV and dE/dP is 9.4 meV per GPa.", "The gap stays direct, so the least direct gap has nearly the same slope.", "A slope of under 1 eV in the volume is within the method's error, so even its sign is unsure.", "The remaining notes are on the crystal's structure and ground state.", "The crystal lies 9 meV per atom above another structure of this formula, one from the Materials Project in space group I-42d, whose strongest bonds, judged by their lengths, form a three-dimensional network."]}, "run_times": {"this_property": ["r²SCAN+rVV10 relaxation in a fixed cell, 7 runs (48 atoms, 36 k-points): from 55 s (1 step) to 3.5 min (6 steps) on 16 vCPUs (AMD EPYC), summing to 18 min.", "r²SCAN+rVV10 single point with band energies, 3 runs (48 atoms, 8 k-points): from 40 s (bands at 21 k-points) to 47 s (bands at 28 k-points) on 16 vCPUs (AMD EPYC), summing to 2.2 min.", "Together these used 5.3 vCPU-hours."]}}